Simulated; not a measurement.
{"formula": "K2Zn5P4", "space_group": "Cmcm", "property": "relaxed structure and formation energy", "method": {"name": "r²SCAN", "program": "dft", "known_error": "On compounds other than oxides and halides in our tests, it missed measured formation enthalpies by 0.06 eV per atom and volumes by 1.6% on average. Its competing phases and elements may have used any of our builds. Put on one zero, their energies agreed within 0.13 meV per atom in nine of ten, but about one magnetic run in fifty ended in another state."}, "notes": ["A learned potential took the relaxation's first steps, and DFT finished it. No distortion of lower symmetry was looked for, except any that an order of spins or orbitals brings, so the crystal may be unstable against one.", "The hull is built from a list of measured and predicted phases of these elements, in the same method. Most of those were relaxed by a learned potential and then loosely by DFT, which in a few left the potential's cell as it was.", "A label such as Zn1 counts that element's sites, in the structure's order.", "The formation energy is relative to bcc K, hcp Zn and black P (measured enthalpies usually start from red P or else from white P, which lies higher).", "Our list of phases has no other structure of this formula, so none was compared.", "The gap in r²SCAN is typically 20 to 30% too narrow, by our tests."], "structure": {"cell": {"a": 11.178, "b": 6.822, "c": 11.243}, "sites": [["K", "8e", 0.2135, 0, 0], ["Zn", "4c", 0, 0.012, 0.25], ["Zn", "8f", 0, 0.3431, 0.6065], ["Zn", "8g", 0.1461, 0.3857, 0.25], ["P", "8f", 0, 0.2807, 0.0998], ["P", "8g", 0.1565, 0.7587, 0.25]], "relaxed_in": "r²SCAN", "before_relaxation": {"source": "a guess, made by putting other elements into another crystal's structure, and relaxing or resizing it with learned potentials", "space_group": "Cmcm", "cell": {"a": 11.15, "b": 6.838, "c": 11.234}, "sites": [["K", "8e", 0.2148, 0, 0], ["Zn", "4c", 0, 0.0066, 0.25], ["Zn", "8f", 0, 0.3478, 0.6067], ["Zn", "8g", 0.1454, 0.3811, 0.25], ["P", "8f", 0, 0.278, 0.0995], ["P", "8g", 0.1563, 0.7534, 0.25]]}}, "values": {"formation_energy_eV_per_atom": -0.46, "energy_above_hull_meV_per_atom": 0, "cohesive_energy_eV_per_atom": 2.51, "band_gap_eV": 1.13, "gap_is_direct": false, "least_direct_gap_eV": 1.55, "density_g_per_cm3": 4.1, "volume_Å3_per_atom": 19.48, "magnetic_order": "none", "dimensions_of_bonding": 3, "is_polar": false, "nearest_neighbours_Å": {"Zn–P": 2.36, "K–P": 3.26}, "neighbours": {"K": "8 P at 3.26 to 3.71 Å, 8 Zn at 3.31 to 3.69 Å and 2 K at 3.51 Å [KP₈ square antiprism]", "Zn1": "4 P (2 at 2.46 and 2 at 2.49 Å) and 4 Zn (2 at 2.91 and 2 at 3.03 Å)", "Zn2": "4 P (1 at 2.36, 2 at 2.48 and 1 at 2.57 Å) and 3 Zn (1 at 2.91 and 2 at 2.95 Å) [ZnP₄, with angles of 90, 99, 107 and 126°]", "Zn3": "4 P (1 at 2.37, 2 at 2.46 and 1 at 2.55 Å) and 3 Zn (2 at 2.95 and 1 at 3.03 Å) [ZnP₄, with angles of 87, 109 and 121°]", "P1": "5 Zn at 2.36 to 2.57 Å and 4 K (2 at 3.26 and 2 at 3.71 Å)", "P2": "5 Zn at 2.37 to 2.55 Å and 4 K (2 at 3.32 and 2 at 3.62 Å)"}, "lowest_mixture_of_other_formulas": [{"formula": "KZn4P3", "space_group": "R-3m", "share_of_atoms": 0.727, "formation_energy_eV_per_atom": -0.411, "structure_is_from": "the Materials Project"}, {"formula": "KZnP", "space_group": "P6_3/mmc", "share_of_atoms": 0.273, "formation_energy_eV_per_atom": -0.593, "structure_is_from": "the Materials Project"}], "energy_above_that_mixture_meV_per_atom": 0}, "notes_on_the_results": {"notes": ["Through their 4 P, Zn1 and Zn3 each share edges with 4 Zn, and corners with 8 Zn (Zn–P–Zn 114 to 143°). Through its 4 P, Zn2 shares edges with 5 Zn, and corners with 6 Zn (Zn–P–Zn 129 to 143°). That count leaves out K.", "The relaxed crystal is itself among the listed phases, one built by analogy with a form of K₂Zn₅As₄.", "No moments survive from a start with parallel spins.", "The band gap is indirect, from a point near k = (0, 0, 0.33) to a point near k = (1, 0.3, 0). The least direct gap lies at a point near k = (1, 0.27, 0). Here k is in the reciprocal axes of the conventional cell."]}, "run_times": {"relaxation_and_ground_state": ["The learned potential PET-MAD, first guess at the structure, which DFT may not use (22 atoms): 12 s on 4 vCPUs (AMD EPYC).", "r²SCAN single point (22 atoms, 24 k-points, spin-polarised): 21 s on 4 vCPUs (Intel Xeon).", "r²SCAN single point (22 atoms, 108 k-points): 12 s on 16 vCPUs (Intel Xeon).", "r²SCAN relaxation (22 atoms, 24 k-points, 4 steps): 9 s on 16 vCPUs (Intel Xeon).", "r²SCAN single point with band energies, 3 runs (22 atoms, 24 k-points): from 12 s (bands at 26 k-points) to 22 s (bands at 35 k-points) on 16 vCPUs (Intel Xeon), summing to 47 s.", "r²SCAN single point with band energies (22 atoms, 24 k-points, bands at 8 k-points): 22 s on 4 vCPUs (Intel Xeon).", "Together these used 22 vCPU-minutes."]}}